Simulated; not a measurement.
{"formula": "KRhO2", "space_group": "R-3m", "property": "Bader charges", "method": {"name": "r²SCAN, with Bader's analysis of the density", "program": "our DFT code", "known_error": "In our tests on over 100 crystals, our DFT code's and VASP's mean charges of an element differed by 0.01 e in the median, and by about 0.3 e at most, in perchlorates, where our DFT code's match a calculation with all the electrons."}, "notes": ["A Bader charge is not an oxidation state: in a salt it's usually smaller, and in an alloy it also counts how the atoms share the space.", "Our own script averages the atoms' charges, and gives any maximum of the density on a bond between two like atoms of a non-metal or metalloid to those atoms.", "The remaining notes are on the crystal's structure and ground state.", "In our tests on compounds of Rh, Ir, Pd, Pt or Au with oxygen or a halogen, the gap in r²SCAN was typically 30 to 50% narrower than HSE06's, which may itself be too wide."], "caution": "The crystal's structure or ground state is in some doubt; see the notes after the results.", "values": {"mean_charges_e": {"K": 0.82, "Rh": 1.27, "O": -1.04}, "mean_basin_volumes_Å3": {"K": 15.8, "Rh": 12.8, "O": 10.8}}, "structure": {"cell": {"a": 3.194, "c": 17.071}, "sites": [["K", "3a", 0, 0, 0], ["Rh", "3b", 0, 0, 0.5], ["O", "6c", 0, 0, 0.2233]], "relaxed_in": "r²SCAN", "starting_structure": "a calculated one from the Alexandria database"}, "ground_state": {"method": "r²SCAN", "program": "our DFT code", "energy_above_hull_meV_per_atom": 0, "magnetic_order": "none"}, "notes_on_the_results": {"notes": ["The remaining notes are on the crystal's structure and ground state.", "Learned potentials relaxed some other structures of this formula and put them higher, and DFT didn't calculate them, so one may still be lower."]}, "run_times": {"this_property": ["Our DFT code, r²SCAN single point with Bader charges (4 atoms, 864 k-points): 3 s on 4 vCPUs (AMD EPYC)."]}}